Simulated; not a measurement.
{"formula": "PbWO4", "space_group": "I4_1/a", "property": "the elastic constants, and the bulk, shear and Young's moduli", "method": {"name": "small strains, starting from the crystal as relaxed in PBE+U (U = 6.2 eV on W)", "program": "our DFT code", "run_in": "PBE+U", "as_run": ["Our DFT code strained the relaxed crystal, in PBE+U."], "in_general": "The cell is strained slightly along each independent direction, its atoms are relaxed, and the elastic constants are read from the stresses, in the ground state's own method and magnetic order. The moduli are Hill's means for a dense polycrystal at 0 K. They say how a perfect crystal gives at first, and nothing of when it yields or breaks. Our DFT code, VASP or ABINIT gives the forces and stresses, and our own scripts fit the constants to them. Outside our DFT code they also relax the atoms, and they correct VASP's stress for its cutoff."}, "notes": ["Our DFT code strained the relaxed crystal, in PBE+U."], "structure": {"origin_choice": 2, "cell": {"a": 5.547, "c": 12.235}, "sites": [["Pb", "4a", 0, 0.25, 0.125], ["W", "4b", 0, 0.25, 0.625], ["O", "16f", 0.1399, 0.018, 0.7064]], "relaxed_in": "PBE+U (U = 6.2 eV on W)", "starting_structure": "a measured one from the Crystallography Open Database"}, "values": {"bulk_modulus_in_GPa": 66, "shear_modulus_in_GPa": 23, "Young's_modulus_in_GPa": 62}, "notes_on_the_results": {"notes": ["Elastic constants in GPa (atoms relaxed under strains of about 1%, x along a and y in the plane of a and b): C₁₁ = 101, C₁₂ = 59.3, C₁₃ = 47.5, C₃₃ = 85.4, C₄₄ = 21.6, C₆₆ = 33.8, C₁₆ = −9.8.", "A polycrystal, by Hill's mean: bulk modulus 65.5 GPa, shear modulus 23.2 GPa, Young's modulus 62.1 GPa, Poisson's ratio 0.34."]}, "run_times": {"this_calculation": ["Our DFT code, PBE+U relaxation in a fixed cell for the elastic constants, 4 runs (12 atoms, 128 k-points): from 14 s to 46 s (both of those: 6 steps) on 16 vCPUs, summing to 1.8 min.", "Our DFT code, PBE+U relaxation in a fixed cell for the elastic constants (12 atoms, 128 k-points, 1 step): 21 s on 4 vCPUs (Intel Xeon).", "Together these used 30 vCPU-minutes."]}}